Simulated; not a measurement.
{"formula": "RbNa2TmF6", "space_group": "R3", "property": "point defect", "of": {"defect": "Ba on Rb's site"}, "method": {"name": "r²SCAN supercell at one k-point, searched from several starting structures in PBEsol, corrected for its size, and set against HSE06's band edges", "program": "VASP 6.6.1, with our DFT code for the band edges and the permittivity, and pydefect 0.10.1 for the correction"}, "notes": ["Charges from +1 to −1 were calculated, in a supercell of 60 atoms whose images lie 10.5 Å apart. There, at one mean-value k-point, away from Γ, VASP relaxed twelve defect structures with PBEsol, and then, with r²SCAN, the best at each charge that the defect held. A relaxation stops, often at its first step in the second functional, once it is predicted to gain under 4 meV more in the first or 8 meV in the second, and that gain is counted. One that runs out of steps may have up to 50 meV left. The size correction (after Kumagai and Oba) uses a static permittivity of 4.9 to 5.9 by axis.", "Aligned by the mean electrostatic potential, HSE06's valence-band top lies 1.05 eV below r²SCAN's, and its conduction-band bottom 0.28 eV above r²SCAN's, whose gap is 7.19 eV with the supercell's settings. The 4f electrons of Tm are held in the core, so any band edge, level or trapping that they would bring is left out. Unless it is said below, a deep level stays put while those edges move, so its depth changes by that edge's shift.", "The remaining notes are on the crystal's structure and ground state.", "Tm is calculated as trivalent, with its 4f electrons held in the core, so their moment and levels are left out. Its PAW file is pslibrary's, regenerated with an added f projector that was set by agreement with VASP.", "Tm's empty 4f level may really lie below the conduction band, and narrow the gap.", "The gap in r²SCAN is usually too narrow, unless a real 4f level lies inside it."], "caution": "Some of these results are doubtful; see the notes after them.", "values": {"host_band_gap_eV": 8.53, "stable_charges": [1, 0], "further_charges_may_be_stable": true, "transition_levels": [{"charges": "+1/0", "above_valence_band_eV": 7.29, "below_conduction_band_eV": 1.24, "kind": "electron localised at the defect"}], "formation_energy_with_fermi_level_at_valence_band_top_eV": {"+1": -6.88, "0": 0.41, "-1": 9.53}, "formation_energy_with_fermi_level_in_mid_gap_eV": -2.61, "growth_for_these_energies": {"favours_the_defect": "most", "chemical_potentials_from_elements_at_0_K_eV": {"Ba": -0.79, "Rb": -0.09}, "in_equilibrium_with": ["the phases into which the crystal would decompose, in its place", "elemental Na", "solid NaF from the Materials Project", "solid NaTmF₄ (structure by analogy)", "solid Rb₂NaTmF₆ (structure by analogy)", "solid Ba₄Tm₃F₁₇ (structure by analogy)"]}, "unpaired_electrons": {"+1": 0, "0": 1}, "capture_of_a_carrier": {"charge_before": 0, "captures": "hole", "zero_phonon_line_eV": 7.29, "relaxation_energy_eV": 2.0, "mean_phonon_energy_meV": 31, "huang_rhys_factor": 64.9, "classical_barrier_to_nonradiative_capture_eV": 3.49, "emission_peak_if_radiative_eV": 5.29, "emission_width_at_300_K_eV": 0.8}}, "structure": {"cell": {"a": 5.939, "c": 15.835}, "sites": [["Rb", "3a", 0, 0, 0], ["Na", "3a", 0, 0, 0.2176], ["Na", "3a", 0, 0, 0.7309], ["Tm", "3a", 0, 0, 0.5267], ["F", "9b", 0.0112, 0.3436, 0.1335], ["F", "9b", 0.1182, 0.7482, 0.2845]], "relaxed_in": "r²SCAN", "starting_structure": "a calculated one from the Alexandria database"}, "ground_state": {"method": "r²SCAN", "program": "our DFT code", "energy_above_hull_meV_per_atom": 58, "magnetic_order_without_4f_moments": "none"}, "notes_on_the_results": {"notes": ["At the level (+1/0) the electron is localised on and around one Tm (one with 6 F neighbours). Its energy is taken from the orbital that it fills, in the distorted cell with that orbital empty, since r²SCAN would spread it out, and moves with the conduction-band bottom from r²SCAN to HSE06. It isn't known whether the defect can turn negative, since no starting structure put a second electron into the first one's distortion.", "At a charge of +1, it has 6 F at 2.58 to 2.75 Å, where Rb had 6 F at 2.69 to 2.92 Å. At a charge of 0 the defect has the localised electron. 41% of its orbital is on one Tm, with 24% on one Ba and 6% on one F nearby. The Tm's 6 bonds to F, of 2.13 to 2.18 Å, lengthen by between 0.00 and 0.07 Å. The Tm moves 0.23 Å relative to those neighbours.", "At a charge of −1 it or the atoms near it can rearrange, but the best such structure that was found misses being stable by 0.59 eV where it comes nearest: it has 8 F at 2.66 to 3.13 Å, where Rb had 6 F at 2.69 to 2.92 Å, and 2 F atoms have moved 1.0 to 1.2 Å away from the defect's site.", "These energies put the crystal 58 meV per atom above its competing phases of other formulas, so it is taken as level with them, which narrows the chemical potentials' range or fixes them.", "At a charge of 0 the defect can capture a hole from the valence-band top, which frees 7.29 eV. The atoms then move, by 6.5 amu^½ Å in mass-weighted distance, and give 2.00 eV to phonons, so the emission peaks at 5.29 eV. Of that relaxation, 0.65 eV is the correction for the cell's size, mostly for the ions' polarisation beyond it. The motion and its forces are only those within the cell. By the forces that set off that motion, the phonons' mean energy is 31 meV, and so the Huang–Rhys factor is 65. That makes the band 0.59 eV wide at half its height in the cold, and 0.80 eV at 300 K. The two states' parabolas cross 3.5 eV up, which is the classical barrier to capture without light. Any error in HSE06's gap passes into these energies. Stiff modes rule the phonons' mean energy, so the Huang–Rhys factor is a lower bound. The hole is taken from its band's edge, though by this method it first traps itself in this crystal, by 1.99 eV, which would lower the zero-phonon line by as much. In our tests in GaN, this method's emission peaks were 0.15 to 0.9 eV too low.", "F₂ is taken as no richer than at 1000 K and 1 bar, and all else is at 0 K. With the Fermi level less than 6.88 eV above the valence-band top its energy is below zero, so it would form until it had pushed the Fermi level back. No growth is in equilibrium with so unstable a crystal. Its own atoms' chemical potentials are on average 0.06 eV higher than those that are used, and one element's may be many times that, which would shift the formation energies, but not the levels.", "Only the nearest neighbours are listed, so longer bonds may be left out. HSE06 often makes so wide a gap too narrow, by a few tenths of an eV or, in the widest, by over 2 eV, so levels may lie further from one edge or both than is given, and one just inside the true gap may be missed. The edges' error also passes into the formation energies of charged states, and of those with a shallow or localised carrier."], "on_the_method": {"known_error": "Twenty donors' levels were 0.15 eV from measured ones on average, but the seven deeper than 0.1 eV were 0.4 off and the worst 1.4; formation energies were 0.5 eV off for Schottky and Frenkel pairs, nearly all in halides, and a like calculation of neutral oxygen vacancies was 0.8 eV off."}}, "run_times": {"this_property": ["Our DFT code, r²SCAN single point (10 atoms, 4×4×4 k-mesh): 9 s on 4 vCPUs (Intel Xeon).", "Our DFT code, HSE06 single point with band energies (10 atoms, 50 k-points, bands at 1 k-point): 34 s on 16 vCPUs (Intel Xeon).", "Our DFT code, r²SCAN single point with band energies (10 atoms, 5×5×5 k-mesh, bands at 4 k-points): 14 s on 4 vCPUs (Intel Xeon).", "Our DFT code, r²SCAN DFPT Γ-point phonons, permittivity and Born charges with their ground state (10 atoms, 4×4×4 k-mesh): 2.7 min on 16 vCPUs (Intel Xeon).", "pydefect, finite-size charge corrections, 18 runs: 2 s each on 4 vCPUs (Intel Xeon), summing to 36 s.", "Its runs, timed or not, include those on the perfect crystal, and any on an element, but not those behind its hull of competing phases."]}}